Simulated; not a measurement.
{"series": "elimination from an adsorbed fragment, as the site's atoms change (reaction: Si₂H₅* + H* → SiH₂* + SiH₄(g); crystal: Si; face: (001)-2×1; cover of the other sites: H; site: the two atoms of one dimer)", "what_changes": "the site's atoms", "about": "These values are gathered from the members' own records, and the series may have further members that aren't given here. A pair of members is compared in the methods that have both. The methods disagree on it if two put it in opposite orders, each by more than any stated margin, and it's otherwise too close to tell if one is within that margin. Signs are counted likewise. A percentage is null where the mean size is within the margin. Agreement between methods doesn't show that they're right.", "quantities": [{"quantity": "the barrier from the lowest earlier minimum on the surface to the saddle, in eV", "methods_and_checks": ["Plane-wave PAW DFT on slabs in the DFT code, with no zero-point terms. A learned potential proposed the structures, r²SCAN+rVV10 converged them, and any other method is a single point on those. This sort of step hasn't been checked against measurements. Where 17 of our saddles' energies from the gas were set against experiments, mostly for small molecules on silicon and metals, r²SCAN+rVV10 was off by 0.38 eV on average (70% of their mean size), and too low in 16. On the same structures the error was 0.30 eV (55%) in rev-vdW-DF2, 0.28 eV (51%) in RPBE. RPBE has no dispersion term, so can put a state that dispersion binds, as it does a large adsorbed molecule, far too high. The methods' agreement is therefore also counted without it. A value “on a cluster” is a hybrid's on the slab, corrected to the named method on a cluster that is cut from it, and so isn't independent of that hybrid's."], "members": [{"member": "at the two atoms of one dimer (Ge–Si₂H₅ and Ge–H)", "note": "Its own record lists a doubt.", "r²SCAN+rVV10": 2.32, "HSE06-D3(BJ)": 2.37, "rev-vdW-DF2": 2.23, "RPBE": 2.22}, {"member": "at the two atoms of one dimer (Si–Si₂H₅ and Si–H)", "r²SCAN+rVV10": 2.59, "HSE06-D3(BJ)": 2.58, "rev-vdW-DF2": 2.52, "RPBE": 2.55}], "agreement": {"margin": 0.03, "all methods but RPBE": {"on_each_member's_sign": {"agree": 2, "disagree": 0}, "on_each_pair's_order": {"agree": 1, "disagree": 0}}, "all methods": {"on_each_member's_sign": {"agree": 2, "disagree": 0}, "on_each_pair's_order": {"agree": 1, "disagree": 0}}, "HSE06-D3(BJ) against r²SCAN+rVV10": {"on_each_member's_sign": {"agree": 2, "disagree": 0}, "on_each_pair's_order": {"agree": 1, "disagree": 0}, "mean_difference": 0.02, "mean_absolute_difference_as_percent_of_the_mean_size": 1.2, "mean_absolute_difference_in_changes_between_members_as_percent_of_their_mean_size": 22.2}, "rev-vdW-DF2 against r²SCAN+rVV10": {"on_each_member's_sign": {"agree": 2, "disagree": 0}, "on_each_pair's_order": {"agree": 1, "disagree": 0}, "mean_difference": -0.08, "mean_absolute_difference_as_percent_of_the_mean_size": 3.3, "mean_absolute_difference_in_changes_between_members_as_percent_of_their_mean_size": 7.4}, "RPBE against r²SCAN+rVV10": {"on_each_member's_sign": {"agree": 2, "disagree": 0}, "on_each_pair's_order": {"agree": 1, "disagree": 0}, "mean_difference": -0.07, "mean_absolute_difference_as_percent_of_the_mean_size": 2.9, "mean_absolute_difference_in_changes_between_members_as_percent_of_their_mean_size": 22.2}}}, {"quantity": "the largest rise on the whole way from the reactants to the products, any desorption included, in eV", "methods_and_checks": ["Plane-wave PAW DFT on slabs in the DFT code, with no zero-point terms. A learned potential proposed the structures, r²SCAN+rVV10 converged them, and any other method is a single point on those. This sort of step hasn't been checked against measurements. Where 17 of our saddles' energies from the gas were set against experiments, mostly for small molecules on silicon and metals, r²SCAN+rVV10 was off by 0.38 eV on average (70% of their mean size), and too low in 16. On the same structures the error was 0.30 eV (55%) in rev-vdW-DF2, 0.28 eV (51%) in RPBE. RPBE has no dispersion term, so can put a state that dispersion binds, as it does a large adsorbed molecule, far too high. The methods' agreement is therefore also counted without it. A value “on a cluster” is a hybrid's on the slab, corrected to the named method on a cluster that is cut from it, and so isn't independent of that hybrid's."], "members": [{"member": "at the two atoms of one dimer (Ge–Si₂H₅ and Ge–H)", "note": "Its own record lists a doubt.", "r²SCAN+rVV10": 2.32, "HSE06-D3(BJ)": 2.37, "rev-vdW-DF2": 2.23, "RPBE": 2.22}, {"member": "at the two atoms of one dimer (Si–Si₂H₅ and Si–H)", "r²SCAN+rVV10": 2.59, "HSE06-D3(BJ)": 2.58, "rev-vdW-DF2": 2.52, "RPBE": 2.55}], "agreement": {"margin": 0.03, "all methods but RPBE": {"on_each_member's_sign": {"agree": 2, "disagree": 0}, "on_each_pair's_order": {"agree": 1, "disagree": 0}}, "all methods": {"on_each_member's_sign": {"agree": 2, "disagree": 0}, "on_each_pair's_order": {"agree": 1, "disagree": 0}}, "HSE06-D3(BJ) against r²SCAN+rVV10": {"on_each_member's_sign": {"agree": 2, "disagree": 0}, "on_each_pair's_order": {"agree": 1, "disagree": 0}, "mean_difference": 0.02, "mean_absolute_difference_as_percent_of_the_mean_size": 1.2, "mean_absolute_difference_in_changes_between_members_as_percent_of_their_mean_size": 22.2}, "rev-vdW-DF2 against r²SCAN+rVV10": {"on_each_member's_sign": {"agree": 2, "disagree": 0}, "on_each_pair's_order": {"agree": 1, "disagree": 0}, "mean_difference": -0.08, "mean_absolute_difference_as_percent_of_the_mean_size": 3.3, "mean_absolute_difference_in_changes_between_members_as_percent_of_their_mean_size": 7.4}, "RPBE against r²SCAN+rVV10": {"on_each_member's_sign": {"agree": 2, "disagree": 0}, "on_each_pair's_order": {"agree": 1, "disagree": 0}, "mean_difference": -0.07, "mean_absolute_difference_as_percent_of_the_mean_size": 2.9, "mean_absolute_difference_in_changes_between_members_as_percent_of_their_mean_size": 22.2}}}, {"quantity": "the reaction energy, in eV", "methods_and_checks": ["Plane-wave PAW DFT on slabs in the DFT code, with no zero-point terms. A learned potential proposed the structures, r²SCAN+rVV10 converged them, and any other method is a single point on those. This sort of step hasn't been checked against measurements. Where 17 of our saddles' energies from the gas were set against experiments, mostly for small molecules on silicon and metals, r²SCAN+rVV10 was off by 0.38 eV on average (70% of their mean size), and too low in 16. On the same structures the error was 0.30 eV (55%) in rev-vdW-DF2, 0.28 eV (51%) in RPBE. RPBE has no dispersion term, so can put a state that dispersion binds, as it does a large adsorbed molecule, far too high. The methods' agreement is therefore also counted without it. A value “on a cluster” is a hybrid's on the slab, corrected to the named method on a cluster that is cut from it, and so isn't independent of that hybrid's."], "members": [{"member": "at the two atoms of one dimer (Ge–Si₂H₅ and Ge–H)", "note": "Its own record lists a doubt.", "r²SCAN+rVV10": 1.18, "CCSD(T) on a cluster": 1.2, "HSE06-D3(BJ)": 1.33, "rev-vdW-DF2": 1.1, "RPBE": 0.89, "ωB97M-V on a cluster": 1.29}, {"member": "at the two atoms of one dimer (Si–Si₂H₅ and Si–H)", "r²SCAN+rVV10": 1.35, "CCSD(T) on a cluster": 1.44, "HSE06-D3(BJ)": 1.49, "rev-vdW-DF2": 1.31, "RPBE": 1.07, "ωB97M-V on a cluster": 1.45}], "agreement": {"margin": 0.03, "all methods but CCSD(T) on a cluster and RPBE and ωB97M-V on a cluster": {"on_each_member's_sign": {"agree": 2, "disagree": 0}, "on_each_pair's_order": {"agree": 1, "disagree": 0}}, "all methods": {"on_each_member's_sign": {"agree": 2, "disagree": 0}, "on_each_pair's_order": {"agree": 1, "disagree": 0}}, "HSE06-D3(BJ) against r²SCAN+rVV10": {"on_each_member's_sign": {"agree": 2, "disagree": 0}, "on_each_pair's_order": {"agree": 1, "disagree": 0}, "mean_difference": 0.145, "mean_absolute_difference_as_percent_of_the_mean_size": 11.5, "mean_absolute_difference_in_changes_between_members_as_percent_of_their_mean_size": 5.9}, "rev-vdW-DF2 against r²SCAN+rVV10": {"on_each_member's_sign": {"agree": 2, "disagree": 0}, "on_each_pair's_order": {"agree": 1, "disagree": 0}, "mean_difference": -0.06, "mean_absolute_difference_as_percent_of_the_mean_size": 4.7, "mean_absolute_difference_in_changes_between_members_as_percent_of_their_mean_size": 23.5}, "CCSD(T) on a cluster against r²SCAN+rVV10": {"on_each_member's_sign": {"agree": 2, "disagree": 0}, "on_each_pair's_order": {"agree": 1, "disagree": 0}, "mean_difference": 0.055, "mean_absolute_difference_as_percent_of_the_mean_size": 4.3, "mean_absolute_difference_in_changes_between_members_as_percent_of_their_mean_size": 41.2}, "RPBE against r²SCAN+rVV10": {"on_each_member's_sign": {"agree": 2, "disagree": 0}, "on_each_pair's_order": {"agree": 1, "disagree": 0}, "mean_difference": -0.285, "mean_absolute_difference_as_percent_of_the_mean_size": 22.5, "mean_absolute_difference_in_changes_between_members_as_percent_of_their_mean_size": 5.9}, "ωB97M-V on a cluster against r²SCAN+rVV10": {"on_each_member's_sign": {"agree": 2, "disagree": 0}, "on_each_pair's_order": {"agree": 1, "disagree": 0}, "mean_difference": 0.105, "mean_absolute_difference_as_percent_of_the_mean_size": 8.3, "mean_absolute_difference_in_changes_between_members_as_percent_of_their_mean_size": 5.9}}}]}